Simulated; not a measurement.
{"formula": "Ta2Zn3Al3", "space_group": "Pmmm", "property": "relaxed structure and formation energy", "method": {"name": "r²SCAN", "program": "dft", "known_error": "On alloys and other crystals with few anions or none in our tests, it missed measured formation enthalpies by 0.05 eV per atom and volumes by 1.5% on average. Its competing phases and elements may have used any of our builds. Put on one zero, their energies agreed within 0.13 meV per atom in nine of ten, but about one magnetic run in fifty ended in another state."}, "notes": ["A learned potential took the relaxation's first steps, and DFT finished it. No distortion of lower symmetry was looked for, except any that an order of spins or orbitals brings, so the crystal may be unstable against one.", "The values with spin–orbit coupling rest on a further run, with no atom moved. All the others leave it out.", "The hull is built from a list of measured and predicted phases of these elements, in the same method. Most of those were relaxed by a learned potential and then loosely by DFT, which in a few left the potential's cell as it was.", "In our tests the cohesive energies of 22 transition metals missed by 0.4 eV per atom on average, and a compound carries its elements' errors in proportion.", "The states at the Fermi level are averaged over about 0.1 eV.", "A label such as Zn1 counts that element's sites, in the structure's order.", "The formation energy is relative to bcc Ta, hcp Zn and fcc Al.", "Our list of phases has no other structure of this formula, so none was compared."], "values": {"formation_energy_eV_per_atom": -0.213, "energy_above_hull_meV_per_atom": 70, "cohesive_energy_eV_per_atom": 4.1, "band_gap_eV": 0.0, "states_at_fermi_level_per_eV_per_atom": 0.31, "unenhanced_sommerfeld_coefficient_mJ_per_K2_per_mol_of_atoms": 0.73, "density_g_per_cm3": 8.8, "volume_Å3_per_atom": 15.07, "magnetic_order": "none", "formation_energy_with_spin_orbit_eV_per_atom": -0.209, "band_gap_with_spin_orbit_eV": 0.0, "states_at_fermi_level_with_spin_orbit_per_eV_per_atom": 0.3, "dimensions_of_bonding": 3, "is_polar": false, "nearest_neighbours_Å": {"Ta–Al": 2.75, "Zn–Al": 2.76, "Zn–Zn": 2.76}, "neighbours": {"Ta": "6 Al (2 at 2.75, 2 at 2.76 and 2 at 2.77 Å) and 6 Zn (2 at 2.78 and 4 at 2.79 Å) [cuboctahedron]", "Zn1": "4 Zn at 2.76 Å, 4 Ta at 2.78 Å and 4 Al at 2.79 Å [cuboctahedron]", "Zn2": "2 Zn at 2.76 Å, 6 Al (2 at 2.76, 2 at 2.77 and 2 at 2.78 Å) and 4 Ta at 2.79 Å [cuboctahedron]", "Al1": "4 Ta at 2.77 Å and 8 Zn (4 at 2.77 and 4 at 2.79 Å) [cuboctahedron]", "Al2": "4 Ta at 2.75 Å, 4 Zn at 2.78 Å and 4 Al at 2.79 Å [cuboctahedron]", "Al3": "4 Zn at 2.76 Å, 4 Ta at 2.76 Å and 4 Al at 2.79 Å [cuboctahedron]"}, "shortest_distances_of_other_pairs_Å": {"Ta–Ta": 3.85}, "lowest_mixture_of_other_formulas": [{"formula": "TaZnAl", "space_group": "Cmcm", "share_of_atoms": 0.562, "formation_energy_eV_per_atom": -0.339, "structure_is_from": "our own calculations"}, {"formula": "TaAl3", "space_group": "I4/mmm", "share_of_atoms": 0.25, "formation_energy_eV_per_atom": -0.369, "structure_is_from": "the Materials Project"}, {"formula": "Zn", "share_of_atoms": 0.188}], "energy_above_that_mixture_meV_per_atom": 70}, "structure": {"cell": {"a": 3.926, "b": 3.961, "c": 7.755}, "sites": [["Ta", "2q", 0, 0, 0.2515], ["Zn", "1e", 0, 0.5, 0], ["Zn", "2t", 0.5, 0.5, 0.2493], ["Al", "1b", 0.5, 0, 0], ["Al", "1d", 0.5, 0, 0.5], ["Al", "1g", 0, 0.5, 0.5]], "relaxed_in": "r²SCAN", "before_relaxation": {"source": "a calculated one from the Alexandria database", "space_group": "Pmmm", "cell": {"a": 3.954, "b": 4.008, "c": 7.809}, "sites": [["Ta", "2q", 0, 0, 0.2535], ["Zn", "1e", 0, 0.5, 0], ["Zn", "2t", 0.5, 0.5, 0.2489], ["Al", "1b", 0.5, 0, 0], ["Al", "1d", 0.5, 0, 0.5], ["Al", "1g", 0, 0.5, 0.5]]}}, "notes_on_the_results": {"notes": ["No lower state came from starting with parallel spins."]}, "run_times": {"relaxation_and_ground_state": ["The learned potential PET-MAD, first guess at the structure, which DFT may not use (8 atoms): 28 s on 4 vCPUs (Intel Xeon).", "r²SCAN single point, 5 runs (8 atoms): from 7 s (294 k-points, light settings) to 14 s (800 k-points) on 4 vCPUs (AMD EPYC), summing to 56 s.", "r²SCAN relaxation (8 atoms, 320 k-points, 5 steps): 7 s on 16 vCPUs (AMD EPYC).", "r²SCAN single point with band energies (8 atoms, 392 k-points, bands at 324 k-points): 5 s on 16 vCPUs (AMD EPYC).", "r²SCAN single point with density of states (8 atoms, 144 k-points, 1,152-point k-mesh for the density of states): 14 s on 4 vCPUs (AMD EPYC).", "r²SCAN+SOC single point with density of states (8 atoms, 144 k-points, 1,152-point k-mesh for the density of states): 19 s on 16 vCPUs (AMD EPYC).", "Together these used 15 vCPU-minutes."]}}